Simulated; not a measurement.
{"formula": "CdZn3Se4", "space_group": "P-4m2", "property": "point defect", "of": {"defect": "interstitial Zn"}, "method": {"name": "r²SCAN+rVV10 supercell at one k-point, searched from several starting structures in PBEsol, corrected for its size, and set against HSE06's band edges", "program": "VASP 6.6.1, with our DFT code for the band edges and the permittivity, and pydefect 0.10.1 for the correction", "known_error": "This sort of defect wasn't checked systematically, but donors' levels deeper than 0.1 eV were 0.4 eV from measured ones on average, and anion vacancies' 0.6 eV; formation energies were 0.5 eV off for Schottky and Frenkel pairs, nearly all in halides, and a like calculation of neutral oxygen vacancies was 0.8 eV off."}, "notes": ["Charges from +2 to 0 were calculated, in a supercell of 64 atoms whose images lie 11.5 Å apart. There, at one mean-value k-point, away from Γ, VASP relaxed seven defect structures with PBEsol, and then, with r²SCAN+rVV10, the best at each charge that the defect held. A relaxation stops, often at its first step in the second functional, once it is predicted to gain under 4 meV more in the first or 8 meV in the second, and that gain is counted. One that runs out of steps may have up to 50 meV left. The size correction (after Kumagai and Oba) uses a static permittivity of 9.5 to 9.6 by axis.", "Each charge's spin was chosen in PBEsol, at a k-point that splits degenerate levels, so a higher one may be the true one. Only its likeliest places were calculated, so a lower one may have been missed. Only the nearest neighbours are listed, so longer bonds may be left out.", "The remaining notes are on the crystal's structure and ground state.", "The gap in r²SCAN+rVV10 is typically 20 to 30% too narrow, by our tests."], "caution": "Some of these results are doubtful; see the notes after them.", "values": {"host_band_gap_eV": 2.11, "stable_charges": [2, 0], "further_charges_may_be_stable": true, "transition_levels": [{"charges": "+2/0", "above_valence_band_eV": 1.74, "below_conduction_band_eV": 0.37}], "formation_energy_with_fermi_level_at_valence_band_top_eV": {"+2": -0.61, "+1": 1.18, "0": 2.86}, "formation_energy_with_fermi_level_in_mid_gap_eV": 1.49, "growth_for_these_energies": {"favours_the_defect": "most", "chemical_potentials_from_elements_at_0_K_eV": {"Zn": -0.2}, "in_equilibrium_with": ["the phases into which the crystal would decompose, in its place", "elemental Cd", "solid ZnSe from the Materials Project"]}, "opposite_growth": {"chemical_potentials_from_elements_at_0_K_eV": {"Zn": -1.66}, "in_equilibrium_with": ["the phases into which the crystal would decompose, in its place", "elemental Se", "solid CdSe from the Materials Project"], "adds_to_formation_energy_eV": 1.45}, "capture_of_a_carrier": {"charge_before": 0, "captures": "hole", "zero_phonon_line_eV": 1.67, "relaxation_energy_eV": 0.45, "mean_phonon_energy_meV": 21, "huang_rhys_factor": 21.5, "classical_barrier_to_nonradiative_capture_eV": 0.85, "emission_peak_if_radiative_eV": 1.23, "emission_width_at_300_K_eV": 0.37}}, "structure": {"cell": {"a": 4.051, "c": 11.604}, "sites": [["Cd", "1a", 0, 0, 0], ["Zn", "1d", 0, 0, 0.5], ["Zn", "2f", 0.5, 0.5, 0.2616], ["Se", "2g", 0, 0.5, 0.1432], ["Se", "2g", 0, 0.5, 0.6192]], "relaxed_in": "r²SCAN+rVV10", "starting_structure": "a calculated one from the Alexandria database"}, "ground_state": {"method": "r²SCAN+rVV10", "program": "our DFT code", "energy_above_hull_meV_per_atom": 10, "magnetic_order": "none"}, "notes_on_the_results": {"notes": ["Aligned by the mean electrostatic potential, HSE06's valence-band top lies 0.31 eV below r²SCAN+rVV10's, and its conduction-band bottom 0.26 eV above r²SCAN+rVV10's, whose gap is 1.54 eV with the supercell's settings. Unless it is said below, a deep level stays put while those edges move, so its depth changes by that edge's shift.", "The level (+2/0) takes more than one electron at once, but there the charge +1 lies 0.06 eV higher, so near that a negative U isn't shown.", "At a charge of +2, it has 4 Se at 2.45 to 2.49 Å and 1 Zn at 2.95 Å. At a charge of 0, it has 4 Cd at 2.80 to 2.93 Å, 4 Se at 2.81 to 2.84 Å and 2 Zn at 2.95 to 3.07 Å.", "These energies put the crystal 10 meV per atom above its competing phases of other formulas, which is within the functional's error, so it is taken as level with them, which narrows the chemical potentials' range or fixes them. From its element at 0 K, whatever else that would form, it costs 0.20 eV less.", "At a charge of 0 the defect can capture a hole from the valence-band top, which frees 1.67 eV. The atoms then move, by 4.2 amu^½ Å in mass-weighted distance, and give 0.45 eV to phonons, so the emission peaks at 1.23 eV. Of that relaxation, 0.07 eV is the correction for the cell's size, mostly for the ions' polarisation beyond it. The motion and its forces are only those within the cell. By the forces that set off that motion, the phonons' mean energy is 21 meV, and so the Huang–Rhys factor is 22. That makes the band 0.23 eV wide at half its height in the cold, and 0.37 eV at 300 K. The two states' parabolas cross 0.85 eV up, which is the classical barrier to capture without light. Any error in HSE06's gap passes into these energies. This capture is at the level (+1/0), 1.67 eV above the valence-band top and 0.43 eV below the conduction-band bottom. That isn't among the levels above, since the state at a charge of +1 misses being stable by 0.06 eV where it comes nearest. In that state, with one unpaired electron and 34% of the atoms' spin on one Zn, it has 4 Se at 2.65 to 2.70 Å, 4 Cd at 2.94 to 3.02 Å and 2 Zn at 3.05 to 3.12 Å. Stiff modes rule the phonons' mean energy, so the Huang–Rhys factor is a lower bound. In our tests in GaN, this method's emission peaks were 0.15 to 0.9 eV too low.", "No run was made at a negative charge, since the search stops where PBEsol shows no level of the defect's own for more electrons, so such a state isn't ruled out.", "With the Fermi level less than 0.31 eV above the valence-band top its energy is below zero, so it would form until it had pushed the Fermi level back."]}, "run_times": {"this_property": ["Our DFT code, r²SCAN single point, 2 runs (8 atoms): 9 s (50 k-points) and 14 s (196 k-points) on 4 vCPUs (AMD EPYC).", "Our DFT code, r²SCAN single point with band energies, 3 runs (8 atoms): from 7 s (50 k-points, bands at 3 k-points) to 16 s (50 k-points, bands at 58 k-points) on 4 vCPUs (AMD EPYC), summing to 33 s.", "Our DFT code, HSE06 single point (8 atoms, 50 k-points): 25 s on 16 vCPUs (AMD EPYC).", "Our DFT code, r²SCAN DFPT Γ-point phonons, permittivity and Born charges with their ground state (8 atoms, 100 k-points, 324-point k-mesh for the density and further k-points of its own for the field's response): 54 s on 16 vCPUs (AMD EPYC).", "pydefect, finite-size charge corrections, 9 runs: 2 to 3 s each on 4 vCPUs (AMD EPYC), summing to 21 s.", "Its runs, timed or not, include those on the perfect crystal, and any on an element, but not those behind its hull of competing phases."]}}